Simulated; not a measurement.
{"formula": "MgF2·2H2O", "space_group": "C2/m", "property": "band gap", "method": {"name": "HSE06, without phonons or spin–orbit coupling, but for the values that name the coupling", "program": "dft"}, "values": {"band_gap_eV": 7.7, "gap_type": "direct", "valence_top_at": "Γ", "conduction_bottom_at": "Γ", "least_direct_gap_eV": 7.7, "band_gap_with_spin_orbit_eV": 7.7}, "structure": {"cell": {"a": 6.287, "b": 7.692, "c": 3.034, "beta": 101.51}, "sites": [["Mg", "2a", 0, 0, 0], ["O", "4g", 0, 0.265, 0], ["H", "8j", 0.1046, 0.3404, 0.1908], ["F", "4i", 0.2129, 0, 0.5782]], "relaxed_in": "r²SCAN+rVV10", "starting_structure": "a calculated one, made by putting other elements into a structure from the Materials Project or the Crystallography Open Database and relaxing it with the learned potential PET-OMat"}, "ground_state": {"method": "r²SCAN+rVV10", "program": "dft", "energy_above_hull_meV_per_atom": 13, "band_gap_eV": 6.29, "magnetic_order": "none"}, "notes_on_the_results": {"notes": ["Spin–orbit coupling doesn't change the gap in r²SCAN on this structure, and so is taken not to change HSE06's."], "on_the_method": {"known_error": "In our tests on 19 crystals other than halides to which it gave over 6 eV, HSE06 missed the measured gap, mostly an edge of absorption, by 0.65 eV on average, and was usually too narrow."}}, "run_times": {"this_property": ["HSE06 single point with band energies (9 atoms, 81 k-points, bands at 4 k-points): 14 s on 16 vCPUs (Intel Xeon).", "r²SCAN single point, 2 runs (9 atoms): 4 s (135 k-points) and 13 s (588 k-points) on 4 vCPUs (Intel Xeon).", "r²SCAN single point with band energies, 2 runs (9 atoms, 135 k-points): 4 s (bands at 21 k-points) and 16 s (bands at 261 k-points) on 4 vCPUs (Intel Xeon).", "r²SCAN+SOC single point with band energies (9 atoms, 135 k-points, with a search for the band edges over many further k-points): 6 s on 16 vCPUs (Intel Xeon).", "Together these used 7.8 vCPU-minutes.", "Of these, the runs added for a study of the band edges with spin–orbit coupling (methods run: r²SCAN, r²SCAN+SOC) used 4.1 vCPU-minutes.", "A calculation may also rest on runs that weren't added for it."]}}